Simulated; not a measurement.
{"formula": "BaSrAg2P2", "space_group": "P-3m1", "property": "surface energy and band edges", "of": {"face": "(0 0 0 1)", "termination": "half a plane of Ba, with AgP at 2.25 Å beneath it as cut"}, "method": {"name": "r²SCAN+rVV10 on a slab, with HSE06 for the band edges that are marked so", "program": "dft", "known_error": "In our tests on ten faces, ionisation energies were on average 0.4 eV off in HSE06 and 0.8 in r²SCAN, and up to 1.1 and 1.7 too low (MgO), and seven faces' affinities 0.3 and 0.4 eV off on average, and up to 0.9 and 1.2; the surface energy is untested."}, "notes": ["The band edges given are the crystal's own.", "The surface stress is rough: in our test on one face of a metal, it went from 0.8 to 1.9 N/m with the mesh and the thickness.", "The cut leaves half of one plane on each side, and a face that ends in a whole plane can have very different values.", "The cut breaks 17.6 Ba–P (3.40 Å) bonds per nm², for the two new faces together.", "The slab is bare and stoichiometric. A learned potential (PET-OMat) chose its cut and starting positions, from which r²SCAN+rVV10 relaxed it, with its middle held. A reconstruction may have been missed."], "caution": "Some of these results are doubtful; see the notes after them.", "values": {"surface_energy_J_per_m2": 1.03, "ionisation_energy_eV": 1.47, "electron_affinity_eV": 1.1, "ionisation_energy_hse06_eV": 1.24, "electron_affinity_hse06_eV": 0.51, "work_function_eV": 1.74, "gap_at_face_eV": 0.0, "tensile_surface_stress_averaged_over_directions_N_per_m": 0.7, "outer_atoms_move_out_from_slab_middle_A": {"Ba": -0.35}}, "structure": {"cell": {"a": 4.438, "c": 8.541}, "sites": [["Ba", "1a", 0, 0, 0], ["Sr", "1b", 0, 0, 0.5], ["Ag", "2d", "1/3", "2/3", 0.2654], ["P", "2d", "1/3", "2/3", 0.739]], "relaxed_in": "r²SCAN+rVV10", "starting_structure": "a calculated one from the Open Quantum Materials Database", "slab": {"atoms": 36, "thickness_A": 25.6, "surface_cell": {"a": 4.44, "b": 7.69, "gamma": 90.0}}}, "ground_state": {"method": "r²SCAN+rVV10", "program": "dft", "energy_above_hull_meV_per_atom": 0, "magnetic_order": "none"}, "notes_on_the_results": {"notes": ["The ionisation energy lies outside the usual range, so it may be wrong.", "The face has states of its own at the Fermi level. Moments or a larger reconstruction could open a gap and lower the energy.", "In the slab's middle the Fermi level lies 0.3 eV under the crystal's gap. In a thick crystal, charge would pass between the face and the inside and bend the bands, so the ionisation energy and the affinity may be too low by about as much.", "HSE06 was run on a mesh that is coarse for a slab with no gap, so its band edges are less sure.", "HSE06 changes the step in potential across the face by 0.5 eV, far more than usual, so its band edges are less sure.", "Another cut of this face gives 1.12 J/m².", "The remaining notes are on the crystal's structure and ground state.", "In r²SCAN+rVV10, a gap as narrow as this crystal's is often half the real one, or less."]}, "run_times": {"this_property": ["The learned potential PET-OMat, first guess at the structure, which DFT may not use (6 atoms): 8 s on 4 vCPUs (Intel Xeon).", "The learned potential PET-OMat, screening and relaxations of candidate slabs, 4 runs (at most 128 atoms): from 18 s (1 face) to 2.5 min (13 faces) on 16 vCPUs, summing to 4.0 min.", "r²SCAN+rVV10 relaxation in a fixed cell, 10 runs (cell with vacuum): from 51 s (24 atoms, 15 k-points, 4 steps) to 19 min (72 atoms, 9 k-points, 5 steps) on 16 vCPUs, summing to 62 min.", "r²SCAN+rVV10 single point, 15 runs: from 7 s (12 atoms, 112 k-points) to 4.5 min (36 atoms, 104 k-points, cell with vacuum) on 16 vCPUs, summing to 19 min.", "r²SCAN+rVV10 single point (6 atoms, 252 k-points): 31 s on 4 vCPUs (AMD EPYC).", "r²SCAN+rVV10 single point with band energies, 3 runs (cell with vacuum): from 85 s (42 atoms, 21 k-points, bands at 21 k-points) to 10 min (72 atoms, 12 k-points, bands at 17 k-points) on 16 vCPUs (AMD EPYC), summing to 17 min.", "r²SCAN+rVV10 single point with band energies, 2 runs (6 atoms, bands at 1 k-point): 8 s (196 k-points) and 9 s (144 k-points) on 4 vCPUs.", "HSE06 single point with band energies (6 atoms, 144 k-points, bands at 1 k-point): 19 s on 16 vCPUs (AMD EPYC).", "HSE06 single point, 3 runs (cell with vacuum): from 4.5 min (24 atoms, 15 k-points) to 19 min (30 atoms, 8 k-points) on 16 vCPUs (AMD EPYC), summing to 33 min.", "HSE06 single point (48 atoms, 4 k-points, cell with vacuum): 14 min on 32 vCPUs (AMD EPYC).", "Together these used 44 vCPU-hours.", "These runs were for 4 cuts of its faces together."]}}